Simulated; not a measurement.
{"formula": "Rb4Np3S10", "space_group": "I4/mmm", "property": "Mössbauer parameters", "of": {"nucleus": "237Np"}, "method": {"name": "r²SCAN+rVV10", "program": "dft", "known_error": "In our tests its isomer shifts missed 6 measured ones by 6 mm/s on average, of a range of 92."}, "notes": ["The parameters are for atoms at rest. They are calculated with harder PAW data than usual. Velocities are for the γ ray of 59.54 keV. The coupling is eQVzz, for the ground level's tabulated quadrupole moment Q of +3886 mb (Stone, IAEA, INDC(NDS)-0833, 2021). A site's number counts its element's sites in the structure's order.", "The isomer shift is against NpAl₂, from the density at the nucleus by a straight line that is fitted to the measured shifts of 6 sites. So few sites, of which only one is in a metal, make the known error itself unsure. The one of Np(VI) was missed by 16 mm/s when it was left out of the fit. We haven't compared this nucleus's calculated couplings with measured ones.", "Spin–orbit coupling is left out, which can move the gradients at and beside Np. In our tests it moved some heavy elements' by next to nothing, and Bi's in Bi₂Se₃ by over half.", "The gradients are those of the magnetic state, whose order, uneven filling of the orbitals or slight distortion can give a site a gradient or an asymmetry that the structure's symmetry forbids.", "The remaining notes are on the crystal's structure and ground state.", "A partly filled 5f shell has several states in r²SCAN, and a calculation can end in one that is up to 0.1 eV per atom above the lowest, with another gap and another ranking of the magnetic orders.", "The ground state's moments on neptunium are the spins alone, without the orbital moments that spin–orbit coupling brings. The real moments on neptunium, and their order, may be quite different, or they may vanish.", "r²SCAN puts the filled 5f levels of neptunium too high and the empty ones too low, which can close a gap, and then makes its magnetic order unreliable.", "r²SCAN+rVV10 can give a metal moments that are too large, or that the real one lacks, and can choose the wrong order."], "caution": "The crystal's structure or ground state is in some doubt; see the notes after the results.", "values": {"sites": {"Np1": {"isomer_shift_mm_per_s": -13, "quadrupole_coupling_mm_per_s": null}, "Np2": {"isomer_shift_mm_per_s": -29, "quadrupole_coupling_mm_per_s": null}}, "mean_isomer_shift_mm_per_s": -24}, "structure": {"cell": {"a": 5.163, "c": 36.883}, "sites": [["Rb", "4e", 0, 0, 0.2971], ["Rb", "4e", 0, 0, 0.4301], ["Np", "2a", 0, 0, 0], ["Np", "4e", 0, 0, 0.1402], ["S", "4c", 0, 0.5, 0], ["S", "4e", 0, 0, 0.0721], ["S", "4e", 0, 0, 0.2064], ["S", "8g", 0, 0.5, 0.139]], "relaxed_in": "r²SCAN+rVV10", "starting_structure": "a calculated one from the Alexandria database"}, "ground_state": {"method": "r²SCAN+rVV10", "program": "dft", "energy_above_hull_meV_per_atom": 120, "magnetic_order": "ferromagnetic", "kind_of_order_is_decided_in_this_method": false}, "notes_on_the_results": {"notes": ["At Np1 the calculation gives a quadrupole coupling eQVzz of +27.21 mm/s, from Vzz = +13.9 along c (towards a neighbouring S) and η = 0.03, with Vzz in 10²¹ V/m².", "At Np2 the calculation gives a quadrupole coupling eQVzz of −14.32 mm/s, from Vzz = −7.32 along c (towards a neighbouring S) and η = 0.02, with Vzz in 10²¹ V/m².", "No quadrupole coupling is given as a value, since the f shell may be partly filled, and this calculation can't be relied on for which of its orbitals are filled.", "No hyperfine field is given, since at Np it usually comes mostly from the 5f electrons' orbital moment, which needs spin–orbit coupling.", "The remaining notes are on the crystal's structure and ground state.", "The magnetic order is undecided, since an order that lay near or below parallel spins in rougher runs has no final run on this structure."]}, "run_times": {"this_property": ["r²SCAN+rVV10 single point with electric field gradients, 2 runs (34 atoms, spin-polarised, 800 eV cutoff): 5.2 min (60 k-points) and 11 min (120 k-points) on 32 vCPUs (AMD EPYC)."]}}